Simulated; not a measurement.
{"formula": "BaBrCl", "space_group": "Pnma", "property": "surface energy and band edges", "of": {"face": "(1 0 1)", "termination": "Br, with Ba at 1.41 Å beneath it as cut"}, "method": {"name": "r²SCAN+rVV10 on a slab, with HSE06 for the band edges that are marked so", "program": "dft", "known_error": "In our tests on ten faces, ionisation energies were on average 0.4 eV off in HSE06 and 0.8 in r²SCAN, and up to 1.1 and 1.7 too low (MgO), and seven faces' affinities 0.3 and 0.4 eV off on average, and up to 0.9 and 1.2; the surface energy is untested."}, "notes": ["The band edges are the crystal's own, and leave out the face's states in the gap.", "The cut isn't flat, but goes round some atoms.", "The slab is bare and stoichiometric. A learned potential (PET-OMat) chose its cut and starting positions, from which r²SCAN+rVV10 relaxed it, with its middle held. A reconstruction may have been missed.", "The remaining notes are on the crystal's structure and ground state.", "The gap of a halide in r²SCAN+rVV10 is typically 25 to 35% too narrow, by our tests."], "caution": "The crystal's structure or ground state is in some doubt; see the notes after the results.", "structure": {"cell": {"a": 7.928, "b": 4.918, "c": 9.944}, "sites": [["Ba", "4c", 0.23, 0.25, 0.1059], ["Br", "4c", 0.1432, 0.25, 0.4202], ["Cl", "4c", 0.5156, 0.25, 0.661]], "relaxed_in": "r²SCAN+rVV10", "starting_structure": "a calculated one from the Materials Project", "slab": {"atoms": 36, "thickness_A": 18.6, "surface_cell": {"a": 4.92, "b": 12.72, "gamma": 90.0}}}, "values": {"surface_energy_J_per_m2": 0.4, "ionisation_energy_eV": 7.67, "electron_affinity_eV": 2.46, "ionisation_energy_hse06_eV": 8.15, "electron_affinity_hse06_eV": 2.18, "gap_at_face_eV": 4.46, "filled_surface_states_above_valence_top_eV": 0.75, "tensile_surface_stress_averaged_over_directions_N_per_m": 0.5, "outer_atoms_move_out_from_slab_middle_A": {"Br": -0.1}}, "ground_state": {"method": "r²SCAN+rVV10", "program": "dft", "energy_above_hull_meV_per_atom": 82, "magnetic_order": "none"}, "notes_on_the_results": {"notes": ["The cut breaks 9.6 Ba–Br (3.24 to 3.29 Å) bonds per nm², besides 6.4 Ba–Cl (3.94 Å) contacts, for the two new faces together.", "Another cut of this face gives 0.43 J/m².", "The remaining notes are on the crystal's structure and ground state.", "The crystal lies 82 meV per atom above another structure of this formula, one from the Materials Project in space group Pnma too but with its atoms arranged differently."]}, "run_times": {"this_property": ["The learned potential PET-OMat, first guess at the structure, which DFT may not use (12 atoms): 9 s on 4 vCPUs (Intel Xeon).", "The learned potential PET-OMat, screening and relaxations of candidate slabs, 3 runs (at most 128 atoms): from 46 s (1 face) to 4.2 min (13 faces) on 16 vCPUs (AMD EPYC), summing to 6.1 min.", "r²SCAN+rVV10 relaxation in a fixed cell (24 atoms, 12 k-points, cell with vacuum, 6 steps): 48 s on 4 vCPUs (AMD EPYC).", "r²SCAN+rVV10 relaxation in a fixed cell, 7 runs (cell with vacuum): from 14 s (24 atoms, 8 k-points, 6 steps) to 35 s (36 atoms, 12 k-points, 5 steps) on 16 vCPUs (AMD EPYC), summing to 2.6 min.", "r²SCAN+rVV10 single point, 8 runs: from 5 s (12 atoms, 45 k-points) to 34 s (24 atoms, 15 k-points, cell with vacuum) on 4 vCPUs, summing to 2.3 min.", "r²SCAN+rVV10 single point, 7 runs (cell with vacuum): from 6 s (24 atoms, 15 k-points) to 22 s (24 atoms, 10 k-points) on 16 vCPUs, summing to 98 s.", "r²SCAN+rVV10 single point with band energies, 4 runs (36 atoms, cell with vacuum): from 29 s to 53 s (both of those: 10 k-points, bands at 18 k-points) on 16 vCPUs, summing to 2.9 min.", "r²SCAN+rVV10 single point with band energies, 2 runs (12 atoms, bands at 1 k-point): 7 s (16 k-points) and 8 s (45 k-points) on 4 vCPUs (Intel Xeon).", "HSE06 single point with band energies (12 atoms, 16 k-points, bands at 1 k-point): 10 s on 16 vCPUs (AMD EPYC).", "HSE06 single point, 4 runs (24 atoms, cell with vacuum): from 24 s to 49 s (both of those: 3 k-points) on 16 vCPUs, summing to 2.4 min.", "Together these used 4.4 vCPU-hours.", "These runs were for 4 cuts of its faces together."]}}